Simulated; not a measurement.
{"formula": "BiGaIr2S6", "space_group": "P2_1/m", "property": "relaxed structure and formation energy", "method": {"name": "r²SCAN", "program": "dft", "known_error": "On compounds other than oxides and halides in our tests, it missed measured formation enthalpies by 0.06 eV per atom and volumes by 1.6% on average. Its competing phases and elements may have used any of our builds. Put on one zero, their energies agreed within 0.13 meV per atom in nine of ten, but about one magnetic run in fifty ended in another state."}, "notes": ["A learned potential took the relaxation's first steps, and DFT finished it. No distortion of lower symmetry was looked for, except any that an order of spins or orbitals brings, so the crystal may be unstable against one.", "The values with spin–orbit coupling rest on a further run, with no atom moved. All the others leave it out. In our tests on four compounds of Pb, formation energies lay 0.12 eV per atom below measured enthalpies on average without the coupling, and 0.03 below with it.", "The hull is built from a list of measured and predicted phases of these elements, in the same method. Most of those were relaxed by a learned potential and then loosely by DFT, which in a few left the potential's cell as it was.", "In our tests the cohesive energies of 22 transition metals missed by 0.4 eV per atom on average, and a compound carries its elements' errors in proportion.", "Without spin–orbit coupling, which lowers free atoms of Tl, Pb, Bi and Po, the cohesive energy is too high.", "A label such as Ir1 counts that element's sites, in the structure's order.", "Our list of phases has no other structure of this formula, so none was compared."], "caution": "Some of these results are doubtful; see the notes after them.", "values": {"formation_energy_eV_per_atom": -0.568, "energy_above_hull_meV_per_atom": 28, "cohesive_energy_eV_per_atom": 4.28, "band_gap_eV": 0.97, "gap_is_direct": false, "least_direct_gap_eV": 1.39, "density_g_per_cm3": 7.04, "volume_Å3_per_atom": 20.17, "magnetic_order": "none", "formation_energy_with_spin_orbit_eV_per_atom": -0.545, "band_gap_with_spin_orbit_eV": 0.9, "least_direct_gap_with_spin_orbit_eV": 1.12, "dimensions_of_bonding": 3, "is_polar": false, "nearest_neighbours_Å": {"Ga–S": 2.26, "Ir–S": 2.36, "Bi–S": 2.64}, "neighbours": {"Bi": "7 S (3 at 2.64 to 2.69 and 4 at 3.15 to 3.19 Å) [1 more S at 3.65 Å]", "Ga": "4 S (1 at 2.26, 2 at 2.31 and 1 at 2.35 Å) [GaS₄, with angles of 90, 106, 119 and 122°]", "Ir1 and Ir2": "6 S at 2.36 to 2.42 Å [IrS₆ octahedron, angles 79 to 102°]", "S1": "1 Ir at 2.40 Å and 2 Bi at 2.64 Å", "S2": "2 Ga at 2.31 Å and 1 Ir at 2.42 Å", "S3": "1 Ga at 2.35 Å and 3 Ir (1 at 2.36 and 2 at 2.38 Å)", "S4": "3 Ir (1 at 2.37 and 2 at 2.41 Å) and 2 Bi at 3.19 Å", "S5": "1 Ga at 2.26 Å and 2 Ir at 2.39 Å", "S6": "2 Ir at 2.41 Å (100° apart) and 3 Bi (1 at 2.69 and 2 at 3.15 Å)"}, "shortest_distances_of_other_pairs_Å": {"Ga–Ir": 3.39, "Ir–Ir": 3.61, "Bi–Bi": 3.68, "Ga–Ga": 3.68, "Bi–Ir": 3.81}, "lowest_mixture_of_other_formulas": [{"formula": "BiIr4S8", "space_group": "C2/m", "share_of_atoms": 0.65, "formation_energy_eV_per_atom": -0.532, "structure_is_by_analogy": true}, {"formula": "BiGa2S4", "space_group": "P4/nnc", "share_of_atoms": 0.35, "formation_energy_eV_per_atom": -0.716, "structure_is_from": "the Materials Project"}], "energy_above_that_mixture_meV_per_atom": 28}, "structure": {"cell": {"a": 10.56, "b": 3.683, "c": 11.565, "beta": 116.24}, "sites": [["Bi", "2e", 0.0995, 0.25, 0.372], ["Ga", "2e", 0.6623, 0.25, 0.9211], ["Ir", "2e", 0.2516, 0.25, 0.7526], ["Ir", "2e", 0.4572, 0.25, 0.3532], ["S", "2e", 0.0499, 0.25, 0.7963], ["S", "2e", 0.2537, 0.25, 0.1446], ["S", "2e", 0.4587, 0.25, 0.7228], ["S", "2e", 0.6322, 0.25, 0.5699], ["S", "2e", 0.6399, 0.25, 0.107], ["S", "2e", 0.8554, 0.25, 0.3917]], "relaxed_in": "r²SCAN", "before_relaxation": {"source": "a calculated one from the Open Quantum Materials Database", "space_group": "P2_1/m", "cell": {"a": 10.553, "b": 3.706, "c": 11.62, "beta": 116.32}, "sites": [["Bi", "2e", 0.1031, 0.25, 0.3747], ["Ga", "2e", 0.6674, 0.25, 0.9238], ["Ir", "2e", 0.2518, 0.25, 0.7518], ["Ir", "2e", 0.455, 0.25, 0.3523], ["S", "2e", 0.0491, 0.25, 0.7942], ["S", "2e", 0.2497, 0.25, 0.1452], ["S", "2e", 0.4615, 0.25, 0.7239], ["S", "2e", 0.6318, 0.25, 0.5689], ["S", "2e", 0.6395, 0.25, 0.1084], ["S", "2e", 0.8555, 0.25, 0.3916]]}}, "notes_on_the_results": {"notes": ["Through its 7 S, Bi shares faces with 2 Bi, edges with 2 Bi and 4 Ir, and corners with 6 Ir. Through its 4 S, Ga shares edges with 2 Ir, and corners with 2 Ga (Ga–S–Ga 106°) and 3 Ir. Through its 6 S, Ir1 shares edges with 3 Bi and 2 Ir, and corners with 2 Bi, 3 Ga and 2 Ir (Ir–S–Ir 125°). Through its 6 S, Ir2 shares edges with 1 Bi, 2 Ga and 4 Ir, and corners with 4 Bi and 2 Ir (Ir–S–Ir 125°).", "The strongest bonds, judged by their lengths, form layers, but the longer bonds between those, of which the shortest is Bi–S at 3.15 Å, add up to enough for the network to count as three-dimensional. They wouldn't if all were about 0.1 Å longer, so calling it three-dimensional says little about how firmly the layers hold.", "The formation energy is relative to rhombohedral Bi, α-Ga, fcc Ir and orthorhombic S₈.", "No moments survive from a start with parallel spins.", "The band gap is indirect, from the zone-boundary point k = (0.5, 0, 0) to a point near k = (0, 0.29, 0). The least direct gap lies at a point near k = (0.25, 0, 0.33). Here k is in the reciprocal axes of the conventional cell.", "Spin–orbit coupling narrows the gap in r²SCAN little, if at all. In our tests on such compounds of Pb, Bi or Po, that gap was typically 20 to 30% narrower than HSE06's, which may itself be too wide."]}, "run_times": {"relaxation_and_ground_state": ["The learned potential PET-MAD, first guess at the structure, which DFT may not use (20 atoms): 25 s on 4 vCPUs (AMD EPYC).", "r²SCAN single point, 2 runs (20 atoms): 13 s (18 k-points) and 29 s (24 k-points, spin-polarised) on 4 vCPUs (AMD EPYC).", "r²SCAN relaxation, 2 runs (20 atoms): 21 s (48 k-points, 8 steps) and 28 s (100 k-points, 2 steps) on 16 vCPUs (AMD EPYC).", "r²SCAN single point with band energies, 2 runs (20 atoms, 24 k-points): 13 s (bands at 24 k-points) and 16 s (bands at 69 k-points) on 16 vCPUs (AMD EPYC).", "r²SCAN single point with band energies (20 atoms, 24 k-points, bands at 8 k-points): 19 s on 4 vCPUs (AMD EPYC).", "r²SCAN+SOC single point with band energies (20 atoms, 18 k-points, bands at 16 k-points): 22 s on 16 vCPUs (AMD EPYC).", "Together these used 32 vCPU-minutes."]}}